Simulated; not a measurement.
{"formula": "Cs2KMnI6", "space_group": "P-3m1", "property": "magnetic ground state among collinear orders", "method": {"name": "r²SCAN+U+rVV10 (U = 1.7 eV on Mn)", "program": "dft", "known_error": "On oxides and halides with a U in our tests, it told rightly whether a magnet has a net moment or is an antiferromagnet in 158 of 184, missed measured ordered moments by 0.3 μB on average, and gave an order to 10 of 11 that really have none. Its competing phases and elements may have used any of our builds. Put on one zero, their energies agreed within 0.13 meV per atom in nine of ten, but about one magnetic run in fifty ended in another state."}, "notes": ["The moments are spins alone, and a site's is that within a sphere whose radius is about 0.4 of its atom's shortest bond.", "The values with spin–orbit coupling rest on a further run, with no atom moved and the spins started along c. All the others leave it out.", "The polarisation is averaged over about 0.1 eV."], "caution": "Some of these results are doubtful; see the notes after them.", "values": {"magnetic_order": "ferromagnetic", "kind_of_order_is_decided_in_this_method": false, "net_moment_μB_per_formula_unit": 4.0, "magnetisation_T": 0.1, "site_moments_μB": {"Mn": 4.42, "I": -0.07}, "spin_polarisation_at_fermi_level_percent": 100, "whole_band_gap_of_the_insulating_spin_eV": 3.32, "with_spin_orbit": {"sizes_of_spin_moments_μB": {"Mn": 4.44}, "net_spin_moment_μB_per_formula_unit": 4.06}, "without_it_on_the_same_k_points": {"sizes_of_spin_moments_μB": {"Mn": 4.42}, "net_spin_moment_μB_per_formula_unit": 4.0}, "list_of_orders": [{"order": "parallel spins", "energy_meV_per_magnetic_atom": 0}, {"order": "spins opposed in none of the Mn–Mn pairs at 8.08 Å and all at 8.18 Å", "energy_meV_per_magnetic_atom": 0.0}, {"order": "spins opposed in 1/3 of the Mn–Mn pairs at 8.08 Å and all at 8.18 Å", "energy_meV_per_magnetic_atom": 27}, {"order": "spins opposed in 2/3 of the Mn–Mn pairs at 8.08 Å and all at 8.18 Å", "energy_meV_per_magnetic_atom": 82}]}, "structure": {"cell": {"a": 8.077, "c": 8.177}, "sites": [["Cs", "2d", "1/3", "2/3", 0.314], ["K", "1a", 0, 0, 0], ["Mn", "1b", 0, 0, 0.5], ["I", "6i", 0.1677, 0.8323, 0.7009]], "relaxed_in": "r²SCAN+U+rVV10 (U = 1.7 eV on Mn)", "starting_structure": "a calculated one from the Alexandria database"}, "ground_state": {"method": "r²SCAN+U+rVV10", "program": "dft", "energy_above_hull_meV_per_atom": 83}, "notes_on_the_results": {"notes": ["By their coarse meshes of k-points, the list's energies can be several meV off.", "The magnetic order is undecided, since the lowest states are too close to rank with confidence. One of them has opposed spins and no net moment, and the values are for another.", "This is the lowest state found from seven collinear starts. The list's distances and energies, per Mn, are from rougher runs with fewer k-points, on the structure relaxed from parallel spins. With the full k-points, and relaxed only where that promised a gain, the best other state lies within 0.1 meV per Mn of it. The list leaves out further states, from +82 up.", "The Mn ions lie on a symmetry axis and, by a rough count from the net moment, may have their d level partly filled. Uniform strains that split it led to no clearly lower state, but no run started from a Jahn–Teller distortion that alternates from ion to ion. So r²SCAN+U+rVV10 could have missed a gap that needs such a distortion, or an order of the orbitals or charges.", "The electrons with a U may settle in several states, and this is the lowest that a search found in this cell.", "It is a half-metal, with its gap in the minority spin.", "The crystal comes out as a metal with its U, which suits insulators: a U favours moments, and an order of charges or orbitals that would open a gap can be missed.", "Spin–orbit coupling takes the ground state's density of states at the Fermi level from 0.19 to 0.25 per eV per atom."]}}